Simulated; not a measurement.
{"formula": "K2LiScBr6", "space_group": "Fm-3m", "property": "refractive index and optical absorption", "method": {"name": "r²SCAN+rVV10 by independent particles, moved to HSE06's gap, without excitons, local fields, phonons or spin–orbit coupling", "program": "dft", "known_error": "In our tests on 54 crystals with direct gaps over 1.2 eV, it missed the refractive index measured below the gap by 3% on average, while Abbe numbers were about a quarter too high, and absorption near the edge was often only half the measured."}, "notes": ["The onsets rest on HSE06's gap, which is too narrow in such halides, and leave out excitons, which lower a real edge and so take back part of that error. In our tests on five, that gap lay from 1.5 eV under the measured edge of absorption to 0.3 above it.", "The remaining notes are on the crystal's structure and ground state.", "The gap of a halide in r²SCAN+rVV10 is typically 25 to 35% too narrow, by our tests."], "caution": "Some of these results are doubtful; see the notes after them.", "structure": {"cell": {"a": 10.553}, "sites": [["K", "8c", 0.25, 0.25, 0.25], ["Li", "4a", 0, 0, 0], ["Sc", "4b", 0.5, 0.5, 0.5], ["Br", "24e", 0.2514, 0, 0]], "relaxed_in": "r²SCAN+rVV10", "starting_structure": "a calculated one from the Alexandria database"}, "values": {"refractive_index_at_long_wavelengths": 1.82, "electronic_permittivity": 3.31, "refractive_index_at_589_nm": 1.87, "abbe_number": 24, "onset_of_direct_absorption_at_1_per_μm_eV": 4.44, "onset_above_band_gap_eV": 0.11, "onset_of_direct_absorption_at_10_per_μm_eV": 4.76, "direct_absorption_at_589_nm_per_μm": 0, "efficiency_of_an_ideal_solar_cell_0.5_μm_thick_by_direct_absorption_percent": 0.0}, "ground_state": {"method": "r²SCAN+rVV10", "program": "dft", "energy_above_hull_meV_per_atom": 28, "magnetic_order": "none"}, "notes_on_the_results": {"notes": ["Every transition is moved up by 0.97 eV, which makes the least direct gap 4.33 eV, as in HSE06. That is also its band gap.", "The transition across r²SCAN+rVV10's least direct gap, at Γ, is forbidden or nearly so: its Kane energy 2|p|²/m is under 0.01 eV. The first transition at that point whose mean Kane energy is 1 eV or more lies 0.41 eV higher.", "Up to 11 eV, the mean ε₂, smoothed by 0.1 eV, has peaks of 4.7 at 5.0 eV, 2.4 at 6.2 eV, 2.7 at 7.7 eV and 5.0 at 9.1 eV.", "Spin–orbit coupling, which is left out, narrows the least direct gap by 0.11 eV, and may move the onsets by as much.", "The remaining notes are on the crystal's structure and ground state.", "The crystal lies 28 meV per atom above another structure of this formula, one from OQMD in space group P2_1/c."]}, "run_times": {"this_property": ["HSE06 single point with band energies (10 atoms, 16 k-points, bands at 2 k-points): 16 s on 16 vCPUs (Intel Xeon).", "r²SCAN+rVV10 single point with independent-particle optics (10 atoms, 4×4×4 k-mesh, 95 bands, k·p interpolation between the k-points): 49 s on 4 vCPUs (Intel Xeon).", "r²SCAN+rVV10 single point with independent-particle optics (10 atoms, 4×4×4 k-mesh, 1 k-point for the optics, 28 empty bands): 20 s on 4 vCPUs (Intel Xeon).", "Together these used 8.9 vCPU-minutes."]}}